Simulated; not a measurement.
{"subject": "Diffusion of Pd along the coincidence interface of Mo(110) with Ti-terminated TiN(111)", "series": ["Solutes and the host's own atoms diffusing along the coincidence interface of Mo(110) with Ti-terminated TiN(111), in which the moving element changes", "Diffusion of Pd along interfaces of Mo (bcc), in which the liner or cap changes"], "method": "Plane-wave PAW r²SCAN, at a cutoff of 510 eV, with no spin–orbit coupling, zero-point energy, tunnelling or entropy. The periodic cell has 175 sites and one defect, 7.7 Å from its images. Its size is fixed, as are the atoms at its second interface, 13.5 Å away through the Mo and 9.6 Å on the other side. The perfect crystal's cell has 128 sites, and meshes that are about as dense. A learned potential proposed the defect's forms and the hops between them, some of several atoms at once, from 4.5 Å into the Mo, where heights are negative, to 1.0 Å beyond the interface. The guest wasn't tried on the sites of the TiN or inside that, where it may lie lower. An optimiser of ours then relaxed on r²SCAN's forces the forms that might be lowest, and the forms and saddles of the lowest routes, aiming at 0.03 eV/Å, on 4 k-points and with a Gaussian smearing of 0.25 eV. Those runs had no spin. It passed by those of the host's hops that the potential, corrected by the case's DFT results, put about 0.3 eV or more under their route's top. For some lesser hop it found only a path that stays under the route's top, and no saddle. Hops in which atoms pass from site to site in a ring round the cell were left out. Each relaxed hop was traced from end to end, in steps that move no atom by more than about 1 Å, so a short one may have no points but its ends and its top. No frequencies were calculated. Each energy is a single point on 24 k-points, with a search for lower electronic states, extrapolated from a smearing of 0.15 eV. There the program solves a few k-points and interpolates to the rest, and the search's trials take a coarser mesh. The other methods are such single points on r²SCAN's deciding structures, on 24 k-points, scaled to their own volume of Mo: PBEsol (480 eV, lengths × 0.9932) and RPBE (480 eV, lengths × 1.008). Lengths, charges and moments are r²SCAN's. A route is a chain of hops that carries Pd on without end, at least partly along the named direction, and its migration barrier is its highest point over that defect's lowest form. A guest and its vacancy or extra atom travel together, within about half the cell's width, so routes on which they part are left out. Each activation energy counts from the lowest state in its own cell, so where the interface binds the mover it can have a higher one than the crystal and still carry more. An activation energy adds the cost of forming that defect from the lowest state of Pd in the same cell, with the host's atoms taken from or given to the perfect crystal.", "known_errors": "In random cases without a gap, a second search, twice as hard and on another potential, changed the easiest direction's value by 0.03 eV on average (2% of the mean value), and by over 0.1 eV in 4 of 32, and the other direction's by 0.02 eV on average (1% of the mean value), and by over 0.1 eV in 3 of 32. In tests, mostly of metals' grain boundaries, a new search in a cell of about twice the area changed the easiest direction's value by 0.15 eV on average (8% of the mean value), and by over 0.1 eV in 7 of 12, and the other direction's by 0.13 eV on average (6% of the mean value), and by over 0.1 eV in 3 of 11. One ordered boundary or interface at 0 K isn't a real one, which is more disordered and has many routes.", "lab_check": "This sort missed its lab check, of activation energies along wires' interfaces. Differences between liners or caps were off by 0.39 eV, or 128% of their measured size. Real liners and caps are often amorphous, and ours are crystals.", "clean_interface": {"method": "r²SCAN", "surface_cells_of_wire_and_partner": [14, 13], "angle_between_their_shortest_lattice_vectors_deg": 0.8, "wire_strain_percent": 0, "partner_principal_strains_percent": [0.2, -2.7], "wire_thickness_A": 13.5, "partner_thickness_A": 9.7, "wire_atoms_in_a_full_layer": 14, "wire_atoms_added_at_the_interface": 0, "wires_outer_layers": [{"atoms": 14, "spacing_from_the_partners_first_layer_A": 2.35}], "pairs_across_the_interface": {"Mo-N": {"shortest_A": 3.59}, "Mo-Ti": {"shortest_A": 2.71, "within_3.77_A": {"pairs_per_nm2": 51.9, "mean_A": 3.07}}}, "work_of_separation_J_m2": 5.09, "work_of_parting_one_layer_within_the_wire_J_m2": 6.05, "found_by": "learned potentials' searches over translations and the number of the wire's atoms, with the lowest forms relaxed in r²SCAN. The orientation and termination were chosen, and the interface was kept sharp."}, "doubts": ["Some of these results are doubtful; see the notes after them."], "in_the_perfect_crystal": [{"defect": "Pd on a site", "searched": {"PET-MAD": {"starts": 5, "forms": 1}, "r²SCAN": {"forms": 1}}, "forms": [{"form": "A", "Pd": {"neighbours_A": {"Mo": [2.77, 2.77, 2.78, 2.78, 2.78, 2.78, 2.78, 2.78, 3.1, 3.1, 3.1, 3.1, 3.1, 3.11]}, "next_atom_beyond_those_A": 4.45, "Voronoi_volume_A3": 16.1, "from_the_nearest_Mo_site_A": 0.0, "Bader_charge_e": -0.88}, "over_the_lowest_form_eV": {"r²SCAN": 0.0}}], "lowest_form_over_the_lowest_state_of_Pd_here_eV": {"r²SCAN": 0.0, "PBEsol": 0.0, "RPBE": 0.0}}, {"defect": "Pd in place of Mo, with one Mo vacancy", "searched": {"PET-MAD": {"starts": 25, "forms": 6, "paths": 13}, "r²SCAN": {"forms": 2, "paths": 2, "further_tops_looked_at": 1}}, "forms": [{"form": "A", "Pd": {"neighbours_A": {"Mo": [2.73, 2.73, 2.73, 2.81, 2.81, 2.81, 2.88, 3.0, 3.0, 3.0, 3.21, 3.21, 3.21]}, "next_atom_beyond_those_A": 4.31, "Voronoi_volume_A3": 17.6, "from_the_nearest_Mo_site_A": 0.16, "Bader_charge_e": -0.83}, "emptiest_Mo_site_before_it_was_emptied": {"neighbours_A": {"Mo": [2.73, 2.73, 2.73, 2.73, 2.73, 2.73, 2.73, 2.73, 3.15, 3.15, 3.15, 3.15, 3.15, 3.15]}, "next_atom_beyond_those_A": 4.46, "Voronoi_volume_A3": 15.6}, "nearest_atom_to_that_site_now_A": 2.57, "Pd_to_that_A": 2.57, "over_the_lowest_form_eV": {"r²SCAN": 0.0}}, {"form": "B", "Pd": {"neighbours_A": {"Mo": [2.78, 2.78, 2.78, 2.78, 2.78, 2.78, 2.79, 2.79, 3.09, 3.09, 3.09, 3.1, 3.12, 3.12]}, "next_atom_beyond_those_A": 4.44, "Voronoi_volume_A3": 16.1, "from_the_nearest_Mo_site_A": 0.02, "Bader_charge_e": -0.87}, "emptiest_Mo_site_before_it_was_emptied": {"neighbours_A": {"Mo": [2.73, 2.73, 2.73, 2.73, 2.73, 2.73, 2.73, 2.73, 3.15, 3.15, 3.15, 3.15, 3.15, 3.15]}, "next_atom_beyond_those_A": 4.46, "Voronoi_volume_A3": 15.6}, "nearest_atom_to_that_site_now_A": 2.69, "Pd_to_that_A": 4.44, "over_the_lowest_form_eV": {"r²SCAN": 0.53}}], "lowest_form_over_the_lowest_state_of_Pd_here_eV": {"r²SCAN": 2.55, "PBEsol": 2.49, "RPBE": 2.28}, "main_hops": [{"hop": 1, "between_forms": ["A", "A"], "atoms_that_move_A": [["Pd", 2.41]], "Pd_at_the_top": {"neighbours_A": {"Mo": [2.68, 2.68, 2.68, 2.68, 2.68, 2.68]}, "next_atom_beyond_those_A": 3.35, "Voronoi_volume_A3": 19.4, "Bader_charge_e": -0.68}, "top_over_its_two_ends_eV": {"r²SCAN": [0.78, 0.78]}, "top_over_the_lowest_form_eV": {"r²SCAN": 0.78}}, {"hop": 2, "between_forms": ["A", "B"], "atoms_that_move_A": [["Mo", 2.68]], "Mo_at_the_top": {"neighbours_A": {"Mo": [2.66, 2.66, 2.66, 2.69, 2.69, 2.74]}, "next_atom_beyond_those_A": 3.18, "Voronoi_volume_A3": 18.8, "Bader_charge_e": 0.14}, "top_over_its_two_ends_eV": {"r²SCAN": [1.39, 0.86]}, "top_over_the_lowest_form_eV": {"r²SCAN": 1.39}}], "lowest_route_in_any_direction": {"hops_in_a_repeat": 7, "repeat_A": 2.74, "highest_hop": 2, "migration_barrier_eV": {"r²SCAN": 1.39, "PBEsol": 1.25, "RPBE": 1.19}}}, {"defect": "Pd as an interstitial, or on a site beside an interstitial Mo atom", "not_calculated": "The learned potential put this defect's forms, and any routes that it found, over 1 eV above another's."}], "at_the_interface": [{"defect": "Pd on a site", "searched": {"PET-MAD": {"starts": 44, "forms": 28}, "r²SCAN": {"forms": 9}}, "forms": [{"form": "A", "Pd": {"height_A": -1.1, "neighbours_A": {"Ti": [2.65, 2.94, 3.04], "Mo": [2.74, 2.76, 2.78, 2.79, 2.84, 2.85, 3.09, 3.15, 3.15, 3.19], "N": [3.46]}, "next_atom_beyond_those_A": 3.87, "Voronoi_volume_A3": 16.6, "from_the_nearest_Mo_site_A": 0.12, "Bader_charge_e": -1.14}, "over_the_lowest_form_eV": {"r²SCAN": 0.0}}, {"form": "B", "Pd": {"height_A": -1.06, "neighbours_A": {"Ti": [2.67, 2.76, 3.34, 3.45], "Mo": [2.78, 2.79, 2.8, 2.83, 2.84, 2.84, 3.15, 3.16, 3.16, 3.2], "N": [3.49]}, "next_atom_beyond_those_A": 4.07, "Voronoi_volume_A3": 16.9, "from_the_nearest_Mo_site_A": 0.12, "Bader_charge_e": -1.16}, "over_the_lowest_form_eV": {"r²SCAN": 0.05}}], "lowest_form_over_the_lowest_state_of_Pd_here_eV": {"r²SCAN": 0.0, "PBEsol": 0.0, "RPBE": 0.0}}, {"defect": "Pd in place of Mo, with one Mo vacancy", "searched": {"PET-MAD": {"starts": 312, "forms": 289, "paths": 610}, "r²SCAN": {"forms": 30, "paths": 16, "further_tops_looked_at": 22}}, "forms": [{"form": "A", "Pd": {"height_A": -1.08, "neighbours_A": {"Ti": [2.61, 2.76, 3.25], "Mo": [2.78, 2.79, 2.81, 2.83, 2.84, 3.1, 3.13, 3.14, 3.23]}, "next_atom_beyond_those_A": 3.54, "Voronoi_volume_A3": 17.9, "from_the_nearest_Mo_site_A": 0.1, "Bader_charge_e": -1.17}, "emptiest_Mo_site_before_it_was_emptied": {"height_A": -1.21, "neighbours_A": {"Mo": [2.68, 2.68, 2.69, 2.71, 2.74, 2.75, 3.12, 3.14, 3.19, 3.22], "Ti": [2.73, 3.05, 3.12]}, "next_atom_beyond_those_A": 3.61, "Voronoi_volume_A3": 16.2}, "nearest_atom_to_that_site_now_A": 2.61, "Pd_to_that_A": 2.72, "over_the_lowest_form_eV": {"r²SCAN": 0.0}}, {"form": "B", "Pd": {"height_A": -1.08, "neighbours_A": {"Ti": [2.64, 2.72], "Mo": [2.78, 2.81, 2.81, 2.83, 2.86, 3.09, 3.12, 3.18, 3.25]}, "next_atom_beyond_those_A": 3.4, "Voronoi_volume_A3": 18.0, "from_the_nearest_Mo_site_A": 0.12, "Bader_charge_e": -1.15}, "emptiest_Mo_site_before_it_was_emptied": {"height_A": -1.2, "neighbours_A": {"Mo": [2.66, 2.69, 2.71, 2.71, 2.73, 2.75, 3.13, 3.14, 3.15, 3.22], "Ti": [2.72, 3.0, 3.15]}, "next_atom_beyond_those_A": 3.6, "Voronoi_volume_A3": 16.1}, "nearest_atom_to_that_site_now_A": 2.58, "Pd_to_that_A": 2.67, "over_the_lowest_form_eV": {"r²SCAN": 0.0}}, {"form": "C", "Pd": {"height_A": -1.08, "neighbours_A": {"Ti": [2.69, 2.69, 3.24], "Mo": [2.78, 2.79, 2.8, 2.82, 2.9, 3.08, 3.09, 3.22, 3.26]}, "next_atom_beyond_those_A": 3.46, "Voronoi_volume_A3": 18.1, "from_the_nearest_Mo_site_A": 0.17, "Bader_charge_e": -1.13}, "emptiest_Mo_site_before_it_was_emptied": {"height_A": -1.18, "neighbours_A": {"Mo": [2.67, 2.71, 2.72, 2.72, 2.74, 2.76, 3.12, 3.13, 3.16, 3.19], "Ti": [2.71, 2.9, 3.24]}, "next_atom_beyond_those_A": 3.59, "Voronoi_volume_A3": 16.1}, "nearest_atom_to_that_site_now_A": 2.57, "Pd_to_that_A": 2.61, "over_the_lowest_form_eV": {"r²SCAN": 0.06}}, {"form": "D", "Pd": {"height_A": -1.09, "neighbours_A": {"Ti": [2.59, 2.82, 3.13], "Mo": [2.77, 2.78, 2.8, 2.81, 2.84, 3.1, 3.11, 3.13, 3.21]}, "next_atom_beyond_those_A": 3.6, "Voronoi_volume_A3": 17.8, "from_the_nearest_Mo_site_A": 0.09, "Bader_charge_e": -1.18}, "emptiest_Mo_site_before_it_was_emptied": {"height_A": -1.19, "neighbours_A": {"Mo": [2.68, 2.7, 2.72, 2.73, 2.74, 2.76, 3.12, 3.15, 3.2, 3.22], "Ti": [2.74, 2.94, 3.27]}, "next_atom_beyond_those_A": 3.61, "Voronoi_volume_A3": 16.4}, "nearest_atom_to_that_site_now_A": 2.56, "Pd_to_that_A": 2.74, "over_the_lowest_form_eV": {"r²SCAN": 0.06}}, {"form": "E", "Pd": {"height_A": -1.09, "neighbours_A": {"Ti": [2.69, 2.77, 3.09], "Mo": [2.75, 2.76, 2.79, 2.84, 2.92, 3.05, 3.06, 3.25, 3.26]}, "next_atom_beyond_those_A": 3.44, "Voronoi_volume_A3": 18.1, "from_the_nearest_Mo_site_A": 0.21, "Bader_charge_e": -1.12}, "emptiest_Mo_site_before_it_was_emptied": {"height_A": -1.17, "neighbours_A": {"Mo": [2.68, 2.71, 2.72, 2.74, 2.75, 2.76, 3.09, 3.13, 3.15, 3.17], "Ti": [2.71, 2.83, 3.32]}, "next_atom_beyond_those_A": 3.59, "Voronoi_volume_A3": 16.0}, "nearest_atom_to_that_site_now_A": 2.56, "Pd_to_that_A": 2.56, "over_the_lowest_form_eV": {"r²SCAN": 0.15}}, {"form": "F", "Pd": {"height_A": -1.09, "neighbours_A": {"Ti": [2.59, 2.86, 3.24], "Mo": [2.78, 2.8, 2.8, 2.8, 2.83, 3.02, 3.05, 3.06, 3.23]}, "next_atom_beyond_those_A": 3.49, "Voronoi_volume_A3": 18.0, "from_the_nearest_Mo_site_A": 0.14, "Bader_charge_e": -1.14}, "emptiest_Mo_site_before_it_was_emptied": {"height_A": -1.19, "neighbours_A": {"Mo": [2.68, 2.7, 2.72, 2.73, 2.74, 2.76, 3.12, 3.15, 3.2, 3.22], "Ti": [2.74, 2.94, 3.27]}, "next_atom_beyond_those_A": 3.61, "Voronoi_volume_A3": 16.4}, "nearest_atom_to_that_site_now_A": 2.47, "Pd_to_that_A": 2.64, "over_the_lowest_form_eV": {"r²SCAN": 0.16}}, {"form": "G", "Pd": {"height_A": -1.12, "neighbours_A": {"Ti": [2.67, 2.91, 3.11], "Mo": [2.7, 2.75, 2.79, 2.81, 2.81, 2.87, 3.13, 3.15, 3.17]}, "next_atom_beyond_those_A": 3.48, "Voronoi_volume_A3": 17.0, "from_the_nearest_Mo_site_A": 0.11, "Bader_charge_e": -1.23}, "emptiest_Mo_site_before_it_was_emptied": {"height_A": -3.39, "neighbours_A": {"Mo": [2.66, 2.72, 2.72, 2.73, 2.73, 2.73, 2.74, 2.76, 3.12, 3.14, 3.14, 3.14, 3.15, 3.15]}, "next_atom_beyond_those_A": 4.38, "Voronoi_volume_A3": 15.5}, "nearest_atom_to_that_site_now_A": 2.62, "Pd_to_that_A": 3.13, "over_the_lowest_form_eV": {"r²SCAN": 0.78}}], "lowest_form_over_the_lowest_state_of_Pd_here_eV": {"r²SCAN": 2.4, "PBEsol": 2.41, "RPBE": 2.15}, "main_hops": [{"hop": 1, "between_forms": ["C", "F"], "atoms_that_move_A": [["Pd", 2.53]], "Pd_at_the_top": {"height_A": -1.05, "neighbours_A": {"Ti": [2.46, 3.02], "Mo": [2.65, 2.7, 2.77, 2.8, 3.13]}, "next_atom_beyond_those_A": 3.31, "Voronoi_volume_A3": 19.7, "Bader_charge_e": -1.0}, "top_over_its_two_ends_eV": {"r²SCAN": [0.8, 0.7]}, "top_over_the_lowest_form_eV": {"r²SCAN": 0.86}}, {"hop": 2, "between_forms": ["one that isn't listed", "one that isn't listed"], "atoms_that_move_A": [["Mo", 2.6]], "Mo_at_the_top": {"height_A": -1.92, "neighbours_A": {"Mo": [2.59, 2.67, 2.68, 2.74, 2.83, 3.11, 3.17], "Pd": [2.69], "Ti": [3.2]}, "next_atom_beyond_those_A": 3.51, "Voronoi_volume_A3": 19.3, "Bader_charge_e": 0.07}, "top_over_the_lowest_form_eV": {"r²SCAN": 1.37}}, {"hop": 3, "between_forms": ["C", "one that isn't listed"], "atoms_that_move_A": [["Mo", 2.66]], "Mo_at_the_top": {"height_A": -1.9, "neighbours_A": {"Mo": [2.62, 2.62, 2.71, 2.73, 2.76, 3.06, 3.08], "Pd": [2.71], "Ti": [3.13]}, "next_atom_beyond_those_A": 3.66, "Voronoi_volume_A3": 19.0, "Bader_charge_e": 0.04}, "top_over_the_lowest_form_eV": {"r²SCAN": 1.4}}, {"hop": 4, "between_forms": ["G", "E"], "atoms_that_move_A": [["Mo", 2.66]], "Mo_at_the_top": {"height_A": -1.89, "neighbours_A": {"Mo": [2.61, 2.66, 2.67, 2.71, 2.77, 3.07, 3.08], "Pd": [2.69], "Ti": [3.13]}, "next_atom_beyond_those_A": 3.61, "Voronoi_volume_A3": 18.9, "Bader_charge_e": 0.05}, "top_over_its_two_ends_eV": {"r²SCAN": [0.68, 1.31]}, "top_over_the_lowest_form_eV": {"r²SCAN": 1.46}}], "lowest_route_along_[-111]": {"hops_in_a_repeat": 16, "repeat_A": {"[-111]": 7.28, "[1-12]": 2.57}, "highest_hop": 4, "migration_barrier_eV": {"r²SCAN": 1.46, "PBEsol": 1.28, "RPBE": 1.27}}, "lowest_route_along_[1-12]": {"hops_in_a_repeat": 16, "repeat_A": {"[-111]": 7.28, "[1-12]": 2.57}, "highest_hop": 4, "migration_barrier_eV": {"r²SCAN": 1.46, "PBEsol": 1.28, "RPBE": 1.27}}}, {"defect": "Pd as an interstitial, or on a site beside an interstitial Mo atom", "searched": {"PET-MAD": {"starts": 335, "forms": 131, "paths": 758}, "r²SCAN": {"forms": 27, "paths": 12, "further_tops_looked_at": 26}}, "forms": [{"form": "A", "Pd": {"height_A": -0.41, "neighbours_A": {"Mo": [2.35, 2.36, 2.53, 2.58], "Ti": [2.35, 2.39]}, "next_atom_beyond_those_A": 2.94, "Voronoi_volume_A3": 13.1, "from_the_nearest_Mo_site_A": 1.76, "Bader_charge_e": -1.5}, "over_the_lowest_form_eV": {"r²SCAN": 0.0}}, {"form": "B", "Pd": {"height_A": -0.41, "neighbours_A": {"Ti": [2.34, 2.41], "Mo": [2.34, 2.38, 2.49, 2.61]}, "next_atom_beyond_those_A": 2.93, "Voronoi_volume_A3": 13.2, "from_the_nearest_Mo_site_A": 1.64, "Bader_charge_e": -1.49}, "over_the_lowest_form_eV": {"r²SCAN": 0.04}}, {"form": "C", "Pd": {"height_A": -0.41, "neighbours_A": {"Mo": [2.34, 2.36, 2.54, 2.58, 2.98], "Ti": [2.36, 2.38, 2.98, 3.03], "N": [2.96]}, "next_atom_beyond_those_A": 3.59, "Voronoi_volume_A3": 13.2, "from_the_nearest_Mo_site_A": 1.65, "Bader_charge_e": -1.5}, "over_the_lowest_form_eV": {"r²SCAN": 0.05}}, {"form": "D", "Pd": {"height_A": -1.07, "neighbours_A": {"Mo": [2.59, 2.69, 2.7, 2.73, 2.86, 2.88, 3.11, 3.18, 3.2], "Ti": [2.73, 2.78, 3.22]}, "next_atom_beyond_those_A": 3.36, "Voronoi_volume_A3": 16.4, "from_the_nearest_Mo_site_A": 0.2, "Bader_charge_e": -1.12}, "Mo_atom_farthest_off_a_site": {"height_A": -1.15, "neighbours_A": {"Mo": [2.3, 2.34]}, "next_atom_beyond_those_A": 2.58, "Voronoi_volume_A3": 14.9, "from_the_nearest_Mo_site_A": 1.2}, "Pd_to_that_A": 3.18, "host_atoms_well_off_their_sites": 2, "over_the_lowest_form_eV": {"r²SCAN": 1.16}}], "lowest_form_over_the_lowest_state_of_Pd_here_eV": {"r²SCAN": 3.81, "PBEsol": 3.88, "RPBE": 3.68}, "main_hops": [{"hop": 1, "between_forms": ["one that isn't listed", "one that isn't listed"], "atoms_that_move_A": [["Mo", 2.03], ["Pd", 1.41], ["Mo", 0.93]], "Pd_at_the_top": {"height_A": -0.69, "neighbours_A": {"Mo": [2.37, 2.45, 2.71, 2.83, 2.89, 2.9], "Ti": [2.54, 2.54, 2.77]}, "next_atom_beyond_those_A": 3.08, "Voronoi_volume_A3": 14.9, "Bader_charge_e": -1.31}, "top_over_the_lowest_form_eV": {"r²SCAN": 1.23}}, {"hop": 2, "between_forms": ["one that isn't listed", "one that isn't listed"], "atoms_that_move_A": [["Mo", 2.92], ["Pd", 1.23], ["Mo", 0.82]], "Pd_at_the_top": {"height_A": -0.69, "neighbours_A": {"Mo": [2.35, 2.43, 2.71, 2.81, 2.9, 2.93], "Ti": [2.51, 2.57, 2.77]}, "next_atom_beyond_those_A": 3.09, "Voronoi_volume_A3": 14.8, "Bader_charge_e": -1.32}, "top_over_the_lowest_form_eV": {"r²SCAN": 1.24}}, {"hop": 3, "between_forms": ["D", "C"], "atoms_that_move_A": [["Mo", 3.24], ["Pd", 1.82], ["Mo", 1.21], ["Mo", 0.86]], "Pd_at_the_top": {"height_A": -1.06, "neighbours_A": {"Mo": [2.61, 2.7, 2.71, 2.81, 2.9, 3.0, 3.1, 3.18, 3.27, 3.28, 3.33], "Ti": [2.77, 2.81, 3.03]}, "next_atom_beyond_those_A": 3.68, "Voronoi_volume_A3": 16.8, "Bader_charge_e": -1.09}, "top_over_its_two_ends_eV": {"r²SCAN": [0.18, 1.29]}, "top_over_the_lowest_form_eV": {"r²SCAN": 1.34}}], "lowest_route_along_[-111]": {"highest_hop": 3, "migration_barrier_eV": {"r²SCAN": 1.34, "PBEsol": 1.25, "RPBE": 1.2}}, "lowest_route_along_[1-12]": {"highest_hop": 3, "migration_barrier_eV": {"r²SCAN": 1.34, "PBEsol": 1.25, "RPBE": 1.2}}}], "result": {"in the perfect crystal": {"carried_in_r²SCAN_by": "Pd in place of Mo, with one Mo vacancy", "activation_energy_eV": {"r²SCAN": 3.94, "PBEsol": 3.74, "RPBE": 3.48}}, "along [-111]": {"carried_in_r²SCAN_by": "Pd in place of Mo, with one Mo vacancy", "activation_energy_eV": {"r²SCAN": 3.86, "PBEsol": 3.68, "RPBE": 3.43}}, "along [1-12]": {"carried_in_r²SCAN_by": "Pd in place of Mo, with one Mo vacancy", "activation_energy_eV": {"r²SCAN": 3.86, "PBEsol": 3.68, "RPBE": 3.43}}, "segregation_energy_eV_negative_if_bound": {"r²SCAN": -0.76, "PBEsol": -0.74, "RPBE": -0.73}, "easiest_top_over_the_lowest_state_in_the_perfect_crystal_eV": {"r²SCAN": 3.09, "PBEsol": 2.94, "RPBE": 2.7}, "easiest_direction_less_the_perfect_crystal_eV": {"r²SCAN": -0.08, "PBEsol": -0.06, "RPBE": -0.05}, "agreement": "In r²SCAN and PBEsol the activation energy is lower along the interface. In RPBE the difference is within 0.05 eV of zero. They span 0.03 eV, or 38% of the largest.", "with_the_segregation_energy_counted": {"about": "That difference plus the segregation energy is the change in the activation energy of the flux of Pd, while it's dilute and in equilibrium with the perfect crystal. A strongly bound one soon fills its sites, and then gains less.", "easiest_direction_less_the_perfect_crystal_eV": {"r²SCAN": -0.84, "PBEsol": -0.8, "RPBE": -0.77}, "agreement": "The methods agree on the sign. In r²SCAN, PBEsol and RPBE that flux has a lower activation energy along the interface. They span 0.07 eV, or 8% of the largest."}, "log10_rates": {"about": "The common logarithm of (kT/h) exp(−E/kT), per second, with that activation energy as E. The prefactor is assumed, and entropies and correlation are left out, so it may be off by a few powers of ten.", "at_100_C": {"easiest direction": {"r²SCAN": -39.2, "PBEsol": -36.8, "RPBE": -33.4, "spread": 5.8}, "perfect crystal": {"r²SCAN": -40.3, "PBEsol": -37.6, "RPBE": -34.1, "spread": 6.2}}, "at_400_C": {"easiest direction": {"r²SCAN": -15.8, "PBEsol": -14.4, "RPBE": -12.5, "spread": 3.3}, "perfect crystal": {"r²SCAN": -16.4, "PBEsol": -14.9, "RPBE": -12.9, "spread": 3.5}}}}, "structures": {"of": "Pd in place of Mo, with one Mo vacancy, at the interface, relaxed in r²SCAN", "cell_A": [[7.2762, 2.5725, 0.0], [-1.819, 12.8626, 0.0], [1.4082, 1.3979, 23.1221]], "interface_at_z_A": 11.56, "symbols": "N N N N N N N N N N N N N Ti Ti Ti Ti Ti Ti Ti Ti Ti Ti Ti Ti Ti Mo Mo Mo Mo Mo Mo Mo Mo Mo Mo Mo Mo Mo Mo Ti Ti Ti Ti Ti Ti Ti Ti Ti Ti Ti Ti Ti N N N N N N N N N N N N N Ti Ti Ti Ti Ti Ti Ti Ti Ti Ti Ti Ti Ti N N N N N N N N N N N N N Ti Ti Ti Ti Ti Ti Ti Ti Ti Ti Ti Ti Ti Mo Mo Mo Mo Mo Mo Mo Mo Mo Mo Mo Mo Mo Mo Mo Mo Mo Mo Mo Mo Mo Mo Mo Mo Mo Mo Mo Mo Mo Mo Mo Mo Mo Mo Mo Mo Mo Mo Mo Mo Mo Mo Mo Mo Mo Mo Mo Mo Mo Mo Mo Mo Mo Mo Mo Mo Mo Mo Mo Mo Mo Mo Mo Mo Mo Mo Mo Mo Pd", "lowest_form_A": [[0.02, 13.75, 18.85], [1.5, 11.16, 18.86], [6.19, 3.46, 18.85], [5.85, 13.73, 18.86], [7.36, 11.15, 18.87], [1.68, 6.02, 18.86], [2.94, 13.74, 18.85], [4.42, 11.15, 18.86], [5.99, 8.58, 18.86], [7.6, 6.03, 18.85], [3.03, 8.58, 18.87], [4.64, 6.02, 18.85], [3.26, 3.46, 18.85], [1.85, 2.61, 20.04], [1.47, 12.88, 20.05], [6.18, 5.19, 20.03], [5.85, 15.46, 20.05], [-0.0, 10.3, 20.05], [1.55, 7.74, 20.03], [4.77, 2.6, 20.05], [4.37, 12.88, 20.05], [5.86, 10.31, 20.04], [7.5, 7.76, 20.02], [2.92, 10.3, 20.05], [4.52, 7.74, 20.02], [3.21, 5.19, 20.02], [-0.44, 14.19, 22.39], [3.23, 3.9, 22.43], [2.43, 6.52, 22.39], [1.53, 9.12, 22.4], [0.56, 11.66, 22.37], [5.93, 3.9, 22.41], [5.13, 6.5, 22.4], [4.26, 9.12, 22.4], [3.32, 11.68, 22.38], [2.31, 14.2, 22.38], [7.82, 6.48, 22.42], [6.98, 9.1, 22.39], [6.07, 11.69, 22.39], [5.07, 14.22, 22.37], [4.39, 12.9, 12.77], [5.99, 10.32, 12.76], [1.39, 12.89, 12.71], [2.98, 10.32, 12.63], [4.66, 7.74, 12.71], [6.18, 5.17, 12.72], [0.05, 10.31, 12.75], [1.68, 7.74, 12.77], [3.27, 5.18, 12.72], [4.7, 2.59, 12.72], [0.34, 5.18, 12.73], [1.8, 2.6, 12.72], [5.79, 15.46, 12.73], [2.94, 12.03, 13.85], [4.51, 9.49, 13.87], [0.01, 12.03, 13.93], [1.59, 9.48, 13.9], [3.18, 6.91, 13.9], [4.7, 4.32, 13.92], [5.9, 12.03, 13.93], [0.22, 6.9, 13.92], [1.77, 4.33, 13.92], [3.25, 1.74, 13.92], [6.11, 6.91, 13.9], [7.61, 4.32, 13.93], [4.36, 14.6, 13.94], [2.91, 13.74, 15.12], [4.44, 11.18, 15.1], [-0.02, 13.75, 15.12], [1.53, 11.18, 15.1], [3.09, 8.62, 15.11], [4.64, 6.05, 15.12], [5.85, 13.74, 15.14], [0.14, 8.61, 15.13], [1.7, 6.05, 15.13], [3.22, 3.46, 15.12], [6.03, 8.62, 15.12], [7.57, 6.04, 15.13], [6.15, 3.45, 15.13], [1.48, 12.88, 16.39], [3.01, 10.31, 16.38], [5.83, 15.46, 16.39], [0.07, 10.32, 16.39], [1.63, 7.75, 16.38], [3.2, 5.17, 16.38], [4.4, 12.88, 16.39], [5.95, 10.32, 16.38], [7.52, 7.75, 16.38], [1.79, 2.6, 16.38], [4.58, 7.75, 16.38], [6.13, 5.17, 16.38], [4.72, 2.6, 16.39], [1.47, 14.6, 17.65], [2.98, 12.02, 17.64], [7.63, 4.32, 17.65], [0.05, 12.02, 17.65], [1.56, 9.44, 17.64], [3.12, 6.88, 17.64], [4.4, 14.6, 17.65], [5.9, 12.01, 17.65], [7.45, 9.44, 17.64], [1.75, 4.31, 17.65], [4.5, 9.44, 17.64], [6.07, 6.88, 17.64], [4.69, 4.32, 17.65], [4.6, 14.1, 1.48], [0.96, 1.24, 1.5], [0.06, 3.82, 1.53], [6.44, 8.96, 1.5], [5.52, 11.54, 1.47], [1.87, 14.1, 1.49], [2.78, 3.82, 1.53], [1.9, 6.39, 1.52], [0.98, 8.97, 1.48], [0.06, 11.54, 1.47], [5.5, 3.82, 1.51], [4.62, 6.39, 1.53], [3.72, 8.97, 1.49], [2.79, 11.54, 1.47], [3.7, 12.82, 3.72], [5.52, 15.39, 3.72], [6.43, 5.1, 3.74], [5.52, 7.68, 3.73], [4.61, 10.25, 3.72], [0.97, 12.82, 3.72], [1.88, 2.53, 3.74], [0.97, 5.1, 3.74], [0.06, 7.68, 3.72], [-0.85, 10.25, 3.72], [4.61, 2.52, 3.73], [3.7, 5.1, 3.74], [2.79, 7.68, 3.73], [1.88, 10.25, 3.72], [2.79, 11.52, 5.96], [4.61, 14.09, 5.97], [5.53, 3.81, 5.98], [4.61, 6.39, 5.97], [3.7, 8.96, 5.96], [0.07, 11.52, 5.97], [0.98, 1.23, 5.98], [0.06, 3.82, 5.98], [6.43, 8.97, 5.96], [5.52, 11.54, 5.94], [1.89, 14.1, 5.97], [2.79, 3.81, 5.98], [1.88, 6.38, 5.96], [0.98, 8.97, 5.96], [1.91, 10.24, 8.22], [3.74, 12.81, 8.18], [4.63, 2.52, 8.22], [3.7, 5.09, 8.2], [2.76, 7.67, 8.17], [-0.83, 10.25, 8.16], [5.55, 15.39, 8.2], [6.44, 5.09, 8.2], [5.48, 7.67, 8.19], [4.59, 10.26, 8.16], [1.03, 12.8, 8.21], [1.9, 2.52, 8.2], [0.96, 5.09, 8.2], [0.04, 7.67, 8.16], [0.78, 8.94, 10.38], [1.99, 14.09, 10.38], [2.78, 3.8, 10.41], [1.85, 6.4, 10.39], [5.45, 11.53, 10.37], [4.72, 14.11, 10.4], [5.56, 3.81, 10.42], [4.56, 6.32, 10.36], [0.18, 11.56, 10.37], [1.05, 1.24, 10.41], [7.31, 6.38, 10.4], [6.4, 8.93, 10.38], [3.62, 8.98, 10.48]], "top_of_the_easiest_route_A": [[0.02, 13.75, 18.85], [1.5, 11.16, 18.86], [6.19, 3.46, 18.85], [5.85, 13.73, 18.86], [7.36, 11.15, 18.87], [1.68, 6.02, 18.86], [2.94, 13.74, 18.85], [4.42, 11.15, 18.86], [5.99, 8.58, 18.86], [7.6, 6.03, 18.85], [3.03, 8.58, 18.87], [4.64, 6.02, 18.85], [3.26, 3.46, 18.85], [1.85, 2.61, 20.04], [1.47, 12.88, 20.05], [6.18, 5.19, 20.03], [5.85, 15.46, 20.05], [-0.0, 10.3, 20.05], [1.55, 7.74, 20.03], [4.77, 2.6, 20.05], [4.37, 12.88, 20.05], [5.86, 10.31, 20.04], [7.5, 7.76, 20.02], [2.92, 10.3, 20.05], [4.52, 7.74, 20.02], [3.21, 5.19, 20.02], [-0.44, 14.19, 22.39], [3.23, 3.9, 22.43], [2.43, 6.52, 22.39], [1.53, 9.12, 22.4], [0.56, 11.66, 22.37], [5.93, 3.9, 22.41], [5.13, 6.5, 22.4], [4.26, 9.12, 22.4], [3.32, 11.68, 22.38], [2.31, 14.2, 22.38], [7.82, 6.48, 22.42], [6.98, 9.1, 22.39], [6.07, 11.69, 22.39], [5.07, 14.22, 22.37], [4.42, 12.84, 12.79], [6.02, 10.3, 12.76], [1.44, 12.86, 12.66], [3.04, 10.26, 12.78], [4.68, 7.73, 12.74], [6.18, 5.16, 12.71], [0.06, 10.28, 12.76], [1.72, 7.73, 12.74], [3.27, 5.15, 12.7], [4.71, 2.57, 12.7], [0.34, 5.17, 12.73], [1.78, 2.59, 12.71], [5.79, 15.43, 12.72], [2.96, 12.01, 13.9], [4.55, 9.45, 13.92], [0.04, 12.02, 13.9], [1.59, 9.45, 13.93], [3.18, 6.88, 13.9], [4.7, 4.29, 13.9], [5.92, 12.01, 13.95], [0.23, 6.89, 13.92], [1.78, 4.31, 13.9], [3.26, 1.71, 13.86], [6.12, 6.89, 13.91], [7.61, 4.3, 13.91], [4.37, 14.58, 13.92], [2.92, 13.73, 15.1], [4.47, 11.16, 15.14], [0.0, 13.73, 15.1], [1.53, 11.17, 15.12], [3.09, 8.6, 15.14], [4.64, 6.02, 15.12], [5.87, 13.74, 15.13], [0.14, 8.6, 15.14], [1.71, 6.03, 15.13], [3.23, 3.44, 15.1], [6.04, 8.6, 15.13], [7.58, 6.02, 15.12], [6.16, 3.44, 15.12], [1.48, 12.88, 16.38], [3.01, 10.3, 16.4], [5.83, 15.46, 16.38], [0.08, 10.31, 16.4], [1.64, 7.73, 16.39], [3.2, 5.16, 16.38], [4.41, 12.88, 16.39], [5.96, 10.3, 16.4], [7.53, 7.73, 16.38], [1.8, 2.59, 16.38], [4.59, 7.73, 16.38], [6.14, 5.16, 16.38], [4.72, 2.59, 16.38], [1.47, 14.6, 17.65], [2.98, 12.02, 17.65], [7.63, 4.31, 17.65], [0.05, 12.02, 17.65], [1.56, 9.44, 17.65], [3.12, 6.87, 17.64], [4.4, 14.59, 17.65], [5.9, 12.01, 17.65], [7.45, 9.44, 17.64], [1.75, 4.31, 17.64], [4.5, 9.43, 17.65], [6.08, 6.87, 17.64], [4.69, 4.31, 17.65], [4.59, 14.12, 1.48], [0.95, 1.25, 1.5], [0.05, 3.83, 1.53], [6.44, 8.98, 1.5], [5.52, 11.56, 1.48], [1.86, 14.11, 1.49], [2.78, 3.83, 1.52], [1.89, 6.41, 1.52], [0.97, 8.99, 1.48], [0.05, 11.55, 1.48], [5.5, 3.83, 1.51], [4.61, 6.41, 1.53], [3.71, 8.98, 1.49], [2.78, 11.56, 1.47], [3.69, 12.85, 3.72], [5.5, 15.42, 3.72], [6.43, 5.12, 3.73], [5.51, 7.72, 3.73], [4.6, 10.29, 3.72], [0.96, 12.85, 3.72], [1.88, 2.55, 3.73], [0.96, 5.14, 3.73], [0.05, 7.71, 3.72], [-0.85, 10.28, 3.72], [4.6, 2.55, 3.74], [3.7, 5.13, 3.73], [2.78, 7.71, 3.72], [1.88, 10.28, 3.71], [2.76, 11.59, 5.97], [4.62, 14.15, 5.95], [5.51, 3.85, 5.96], [4.59, 6.43, 5.96], [3.69, 9.02, 5.97], [0.06, 11.57, 5.95], [0.98, 1.27, 5.98], [0.04, 3.85, 5.95], [6.41, 9.01, 5.97], [5.5, 11.58, 5.96], [1.86, 14.12, 6.0], [2.78, 3.85, 5.96], [1.87, 6.43, 5.96], [0.96, 9.01, 5.95], [1.87, 10.4, 8.18], [3.72, 12.91, 8.18], [4.64, 2.61, 8.13], [3.67, 5.14, 8.18], [2.76, 7.74, 8.17], [-0.82, 10.31, 8.16], [5.58, 15.43, 8.19], [6.41, 5.14, 8.18], [5.5, 7.72, 8.17], [4.58, 10.32, 8.2], [1.85, 2.6, 8.18], [0.94, 5.15, 8.18], [0.06, 7.74, 8.16], [1.0, 9.06, 10.39], [1.62, 13.74, 9.67], [2.73, 3.8, 10.38], [1.8, 6.37, 10.37], [5.64, 11.65, 10.37], [4.59, 14.11, 10.39], [5.47, 3.78, 10.39], [4.54, 6.37, 10.38], [3.69, 8.9, 10.39], [0.08, 11.68, 10.32], [0.9, 1.28, 10.4], [7.25, 6.38, 10.39], [6.38, 8.98, 10.39], [2.91, 11.55, 10.54]]}, "notes_on_the_results": {"doubts": ["For Pd as an interstitial, or on a site beside an interstitial Mo atom, at the interface: its highest hop along [-111] moves 4 atoms at once, by 7.1 Å in all, in a cell only 7.7 Å wide, so its barrier may depend on that width.", "For Pd as an interstitial, or on a site beside an interstitial Mo atom, at the interface: its highest hop along [1-12] moves 4 atoms at once, by 7.1 Å in all, in a cell only 7.7 Å wide, so its barrier may depend on that width."]}, "run_times": ["search for forms and paths on the learned potential PET-MAD, 29 runs (127 to 176 atoms): 2 to 2,339 s each on 8 vCPUs (AMD EPYC, Intel Xeon).", "search for forms and paths on the learned potential PET-MAD, 2 runs (174 to 176 atoms): 3,328 to 9,515 s each on 16 vCPUs (AMD EPYC).", "force constants on the learned potential PET-MAD, from which DFT's optimiser starts, 24 runs (174 to 176 atoms): 34 to 326 s each on 8 vCPUs (AMD EPYC, Intel Xeon).", "r²SCAN relaxations of forms, paths and saddles in the DFT code, 32 runs (174 to 176 atoms): 15 to 427 s each on one H100.", "r²SCAN single point, with a search for lower electronic states, in the DFT code, 25 runs (127 to 176 atoms): 38 to 68 s each on one H100.", "PBEsol stresses of the perfect crystal, for its lattice, in the DFT code (1 atoms): 5 s on 16 vCPUs (AMD EPYC).", "PBEsol single point, with a search for lower electronic states, in the DFT code, 12 runs (127 to 176 atoms): 28 to 32 s each on one H100.", "RPBE stresses of the perfect crystal, for its lattice, in the DFT code (1 atoms): 4 s on 16 vCPUs (AMD EPYC).", "RPBE single point, with a search for lower electronic states, in the DFT code, 12 runs (127 to 176 atoms): 21 to 36 s each on one H100.", "r²SCAN single point, with a search for lower electronic states, in the DFT code (175 atoms): 56 s on one H200.", "PBEsol single point, with a search for lower electronic states, in the DFT code (175 atoms): 27 s on one H200.", "RPBE single point, with a search for lower electronic states, in the DFT code (175 atoms): 27 s on one H200.", "r²SCAN relaxations of forms, paths and saddles in the DFT code, 5 runs (127 to 128 atoms): 484 to 1,659 s each on 8 vCPUs (AMD EPYC 9755).", "r²SCAN single point, with a search for lower electronic states, in the DFT code (128 atoms): 387 s on 16 vCPUs (AMD EPYC).", "PBEsol single point, with a search for lower electronic states, in the DFT code (128 atoms): 217 s on 16 vCPUs (AMD EPYC).", "RPBE single point, with a search for lower electronic states, in the DFT code (128 atoms): 160 s on 16 vCPUs (AMD EPYC)."]}